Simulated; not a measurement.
{"formula": "YCuTe2", "space_group": "P3m1", "property": "point defect", "of": {"defect": "Y vacancy"}, "method": {"name": "HSE06 supercell at one k-point, with the atoms held where r²SCAN+rVV10 left them after a search in PBEsol, and corrected for its size", "program": "VASP 6.6.1, with our DFT code for the band gap and the permittivities, and pydefect 0.10.1 for the correction"}, "notes": ["Charges from +1 to −3 were calculated, in a supercell of 48 atoms whose images lie 11.0 Å apart. There, at one mean-value k-point, away from Γ, VASP relaxed 14 defect structures with PBEsol, and then, with r²SCAN+rVV10, the best at each charge that the defect held. A relaxation stops, often at its first step in the second functional, once it is predicted to gain under 4 meV more in the first or 8 meV in the second, and that gain is counted. One that runs out of steps may have up to 50 meV left. The size correction (after Kumagai and Oba) uses a static permittivity of 13.5 to 18.2 by axis.", "At a charge of −1 or above, the vacancy's holes can bond the anions around it in many ways. So further starting structures brought those anions together, or moved one towards the empty site. The most promising new structures, if any, were also relaxed in r²SCAN+rVV10, and count where it finds them clearly lower. A still lower one isn't ruled out.", "Only the nearest neighbours are listed, so longer bonds may be left out.", "The remaining notes are on the crystal's structure and ground state.", "r²SCAN+rVV10 puts Cu's and Ag's filled d levels too high, so such a compound's gap is typically 0.6 to 1.1 eV too narrow, and can close.", "With spin–orbit coupling a gap in r²SCAN+rVV10 is usually too narrow, so it needn't be nearer the real one than the gap without."], "caution": "Some of these results are doubtful; see the notes after them.", "structure": {"cell": {"a": 4.323, "c": 6.856}, "sites": [["Y", "1a", 0, 0, 0], ["Cu", "1b", "1/3", "2/3", 0.3732], ["Te", "1b", "1/3", "2/3", 0.7523], ["Te", "1c", "2/3", "1/3", 0.2771]], "relaxed_in": "r²SCAN+rVV10", "starting_structure": "a calculated one from the Open Quantum Materials Database"}, "values": {"host_band_gap_eV": 1.13}, "ground_state": {"method": "r²SCAN+rVV10", "program": "our DFT code", "energy_above_hull_meV_per_atom": 29, "magnetic_order": "none"}, "notes_on_the_results": {"notes": ["VASP then ran HSE06 on four of the defect's structures and on the perfect cell, with the atoms held. Those are the states that were stable in r²SCAN or might become so, and the hybrid hasn't tested any other charge. The valence-band top is the perfect cell's highest level, moved by r²SCAN's step from its k-point to the true top, and the gap of 1.1 eV is HSE06's by our DFT code. These values leave out spin–orbit coupling, which narrows the ground state's gap by 0.23 eV.", "A carrier is widely spread in the hybrid. In so small a cell its exchange with itself and the size correction then make its level too deep, so that isn't settled. In our tests such acceptors came out 0.15 to 0.35 eV deeper than measured.", "As the Fermi level rises through the gap, the defect's charge seems to go from +1 to −2, then −3. (+1/−2) isn't settled: at a charge of 0, a further hole may well be held like the one before it, but this method can't show by how much. The charge of +1 may not be stable at all, since the state at a charge of −1 may lie lower. (−2/−3) isn't settled, and came out 0.37 eV above the valence-band top and 0.75 eV below the conduction-band bottom.", "Counting from the valence-band top, the study from r²SCAN+rVV10's energies, in the same gap, has (+1/−2) at 0.11 eV; (−2/−3) shallow, about 0.19 eV from the valence-band top by a hydrogen-like model.", "At a charge of −3, its 6 nearest Te (at first 3.02 to 3.14 Å away) move about 0.05 Å inwards, and its 3 nearest Cu (at first 3.57 Å away) move by under 0.05 Å on average. At a charge of −2, with one unpaired electron, its 6 nearest Te (at first 3.02 to 3.14 Å away) move about 0.05 Å inwards, and its 3 nearest Cu (at first 3.57 Å away) move by under 0.05 Å on average. At a charge of +1, one Te atom nearby moves 2.3 Å towards the site, and then has 3 Te at 2.83 to 3.45 Å.", "At a charge of −2 a carrier has a wide orbital, which in so small a cell gains up to 0.10 eV too much by exchange with itself, so it may be bound that much less.", "These further numbers aren't settled. By HSE06's own states, at +1, 0, −2 and −3, (+1/−2) lies 0.18 eV above the valence-band top. The energy of so spread a hole depends on the cell. At its one k-point, the perfect crystal's highest filled level lies 0.24 eV below the valence-band top, and the hole gains up to 0.10 eV by exchange with itself.", "The study in r²SCAN has these doubts, which the hybrid hasn't tested. With the Fermi level at the conduction-band bottom, Cu on Y's site and a distant vacancy of Cu together cost 0.8 eV less, so there this vacancy may turn into such a pair.", "The remaining notes are on the crystal's structure and ground state.", "Another structure of this formula, one from the Materials Project in space group P2/m, lies 7 meV per atom below the crystal."], "on_the_method": {"known_error": "This sort of defect wasn't checked systematically, but donors' levels deeper than 0.1 eV were 0.3 eV from measured ones on average, and anion vacancies' 0.5 eV."}}, "run_times": {"this_property": ["Our DFT code, r²SCAN single point, 2 runs (4 atoms): 6 s (108 k-points) and 9 s (450 k-points) on 4 vCPUs (AMD EPYC).", "Our DFT code, r²SCAN single point with band energies, 3 runs (4 atoms, 243 k-points): from 10 s (bands at 12 k-points) to 15 s (bands at 142 k-points) on 4 vCPUs (AMD EPYC), summing to 36 s.", "Our DFT code, HSE06 single point with band energies (4 atoms, 196 k-points, bands at 3 k-points): 43 s on 16 vCPUs (AMD EPYC).", "Our DFT code, HSE06 single point (4 atoms, 196 k-points): 27 s on 16 vCPUs (AMD EPYC).", "Our DFT code, r²SCAN single point with band energies (4 atoms, 240 k-points, bands at 4 k-points): 5 s on 4 vCPUs (AMD EPYC).", "Our DFT code, r²SCAN DFPT Γ-point phonons, permittivity and Born charges with their ground state (4 atoms, 196 k-points, 700-point k-mesh for the density and further k-points of its own for the field's response): 81 s on 4 vCPUs (AMD EPYC).", "pydefect, finite-size charge corrections, 18 runs: 2 to 6 s each on 4 vCPUs, summing to 53 s.", "Its runs, timed or not, include those on the perfect crystal, and the semilocal search for the defect's structures."]}}